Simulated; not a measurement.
{"step": "Al(CH3CH(CH2)CH3)2(acac)* → Al(CH3CH(CH2)CH3)(acac)* + CH3CH(CH2)CH3*", "abbreviations": {"CH3CH(CH2)CH3": "isobutyl, C4H9", "acac": "acetylacetonate, C5H7O2"}, "face": "NiAl(110)", "about": "Part of a network of reactions for the thermal atomic layer deposition of NiAl on itself. The slab was cut from the crystal at rev-vdW-DF2's lattice (a = 2.881 Å), and is 6.2 Å thick, with its lowest 50% of atoms held and Al and Ni outermost. In rev-vdW-DF2 it had the lowest surface energy of 8 endings of 5 low-index faces that aren't polar, each in its smallest cell, at chemical potentials midway between those of the film's equilibria with its two neighbouring solids. In rev-vdW-DF2's tests of this slab with Cl, CO and an adatom, a finer k-mesh than the energies' moved an energy of adsorption by up to 0.02 eV (1.2%), a wider cell (where the site was the same) by 0.01 eV (1.1%), and more held layers by 0.04 eV (2.9%), where the percentages are of those energies' mean size.", "method": "Plane-wave PAW DFT in our DFT code. rev-vdW-DF2 made the structures and vibrations, from starts that learned potentials proposed, and r²SCAN+rVV10, optB88-vdW and RPBE are single points on those structures. optB88-vdW is close kin to rev-vdW-DF2, so their agreement shows little, and RPBE has no dispersion, so it binds large fragments too weakly. A star marks what is adsorbed. Each fragment is alone in its cell on a clean face, where a film that grows is crowded and rough. Energies are electronic, with no zero-point energy unless they say so. The slab is Al56Ni56, with its lowest 56 atoms held, in a cell of 1.64 nm² by 27.5 Å, with a dipole correction. Its k-mesh is 2×2 shifted for structures and 3×3 for energies, which are extrapolated from a Gaussian smearing of 0.2 eV. Each energy had a search for lower electronic states. rev-vdW-DF2's also tested for a magnet, and the other methods have spin only where it found one. Wavenumbers are with the slab held still, so by the reduced mass the stretch of a bond to one of its atoms is too low, by up to about half where that atom is much the lighter. Reactants and products are each at their lowest found, and apart, from runs that aren't among those timed here. Free molecules and solids were relaxed in rev-vdW-DF2 too, in cells and meshes of their own, and each method has one cutoff for them and the slab. Atoms count as bonded within 1.22 times the sum of their covalent radii plus 0.1 Å, and hollows of different stacking aren't told apart.", "search": "The learned potential PET-MAD began 18 scans and 40 guesses with the bonds half made, and refined the lowest, which it also tried at 24 other places. Another learned potential climbed from 32 copies of the lowest tops. DFT tried 3 of the lowest paths, and a lower one may exist. Moves between sites and conformers are taken to be faster than the step. One calculator jumped between all these structures, which is the likely cause of any warning on its trajectory's energy.", "known_errors": ["Against 15 barriers of small molecules on Ru, Rh, Ir and NiAl, derived from measurements (three are those of functionals that match molecular beams, one of them RPBE), the mean absolute error was 0.41 eV (46% of the mean size) in rev-vdW-DF2, 0.50 (55%) in r²SCAN+rVV10, 0.35 (39%) in optB88-vdW and 0.16 (18%) in RPBE. On average rev-vdW-DF2 put the 7 from the gas 0.56 eV (77%) too low, the 5 splittings on the surface 0.29 eV (31%) too low and the 3 recombinations 0.28 eV (22%) too high. In rev-vdW-DF2, 29 differences between them of over 0.2 eV (0.87 on average) were 58% off, and 86% had the right sign. So rev-vdW-DF2 missed our pass mark (0.2 eV and 25%, with differences under 50% off and 85% right in sign). RPBE met it. Trends between faces are barely tested. No measured case had a halogen, a precursor or a large ligand, or was on Mo or a silicide.", "In all 26 whole reactions that were checked against tabulated enthalpies (of metal halides, carbonyls and RuO₄), all four methods put the way from the gaseous precursor to the film too far uphill, by a mean 1.6 to 1.9 eV a molecule (47% to 57% of the mean size). Their spread doesn't show this error, and how it's shared among the steps is unknown.", "A random 162 steps were searched again on PET-MAD alone, about three times as hard and from another seed. In rev-vdW-DF2 its top was over 0.1 eV lower (about 14% of a typical barrier) in 24, and that much higher in 11. Only 10 of the lower ones were converged saddles that lead to the products, and those were at most 0.5 eV lower.", "As a test of the program alone, VASP made r²SCAN+rVV10 single points on the same structures for 1099 steps of smaller fragments without spin. Its barriers differed from our DFT code's by a mean 0.004 eV (0.6% of their mean size), and by at most 0.03."], "outcome": "The top is a saddle that was converged on DFT's forces, with a negative curvature along its mode. DFT relaxations from its two sides gave the structures before and after it. Those could stop at 0.05 eV/Å, so either may be a shelf and no true minimum.", "top_above_the_reactants_eV": {"rev-vdW-DF2": 0.7, "r²SCAN+rVV10": 0.8, "optB88-vdW": 0.65, "RPBE": 0.65, "range": "0.15 eV, 21% of their mean size (0.15 eV without RPBE)"}, "top_above_the_free_molecule_eV": {"rev-vdW-DF2": -0.51, "r²SCAN+rVV10": -0.66, "optB88-vdW": -0.67, "RPBE": 2.04, "range": "2.71 eV, 279% of their mean size (0.16 eV without RPBE)", "signs": "differ, but only by RPBE's"}, "reaction_energy_eV": {"rev-vdW-DF2": -0.2, "r²SCAN+rVV10": -0.15, "optB88-vdW": -0.17, "RPBE": -0.89, "range": "0.74 eV, 210% of their mean size (0.05 eV without RPBE)", "signs": "agree"}, "rates": {"about": "By transition-state theory, at kT/h over the highest in free energy of the top and the two sides, with no tunnelling, diffusion or count of equivalent paths. Where two fragments meet, a constant is per site, and is to be multiplied by both coverages. The adsorbate's atoms vibrate harmonically on a rigid slab, with imaginary modes and those under 50 cm⁻¹ raised to that, which understates the entropy of what is loosely bound.", "°C": [200, 300, 400], "forward": {"rev-vdW-DF2_zero_point_change_to_the_top_eV": -0.04, "rev-vdW-DF2_prefactor_over_the_top_at_300_°C_per_s": "2.0e+13", "log10_rate_constant_per_s": {"rev-vdW-DF2": [6.2, 7.5, 8.4], "r²SCAN+rVV10": [5.2, 6.6, 7.7], "optB88-vdW": [6.7, 7.9, 8.8], "RPBE": [6.7, 7.9, 8.8], "range": [1.5, 1.3, 1.1], "range_without_RPBE": [1.5, 1.3, 1.1]}}, "backward": {"rev-vdW-DF2_zero_point_change_to_the_top_eV": 0.01, "rev-vdW-DF2_prefactor_over_the_top_at_300_°C_per_s": "2.4e+10", "log10_rate_constant_per_s": {"rev-vdW-DF2": [0.8, 2.4, 3.6], "r²SCAN+rVV10": [0.2, 2.0, 3.2], "optB88-vdW": [1.5, 3.0, 4.1], "RPBE": [-6.1, -3.2, -1.3], "range": [7.6, 6.2, 5.4], "range_without_RPBE": [1.3, 1.0, 0.9]}}, "from_the_gas": {"about": "Of an ideal gas that is trapped at every collision, and then either leaves or takes this step, on 15 sites a nm².", "collisions_per_site_and_s_at_10_Pa": [5200.0, 4700.0, 4400.0], "log10_chance_per_collision": {"rev-vdW-DF2": [-2.5, -3.4, -4.0], "r²SCAN+rVV10": [-0.9, -2.1, -2.9], "optB88-vdW": [-0.8, -2.0, -2.8], "RPBE": [-29.7, -25.9, -23.2], "range": [28.9, 23.9, 20.4], "range_without_RPBE": [1.7, 1.4, 1.2]}}}, "in_rev-vdW-DF2": {"apart": {"Al(CH3CH(CH2)CH3)2(acac)*": "C to 1 Ni (×2); O to 1 Al (×2); C to 1 Al and 1 Ni", "Al(CH3CH(CH2)CH3)(acac)*": "Al to 2 Al and 1 Ni", "CH3CH(CH2)CH3*": "C to 1 Al and 1 Ni"}, "along_the_path": {"before": {"eV_against_the_top_on_the_structures_mesh": -0.13, "parting_Al1–C15_Å": 2.25, "bonded": "C to 1 Al (×2); C to 1 Ni; O to 1 Al"}, "top": {"eV_against_the_top_on_the_structures_mesh": 0.0, "parting_Al1–C15_Å": 2.63, "bonded": "Al to 1 Al; C to 1 Al (×2); C to 1 Ni; O to 1 Al"}, "after": {"eV_against_the_top_on_the_structures_mesh": -0.32, "parting_Al1–C15_Å": 3.08, "bonded": "Al to 1 Al and 2 Ni; C to 1 Al (×2); C to 1 Ni; O to 1 Al"}}, "at_the_top": {"bonds_to_the_slab_Å": {"Al1–Al(s)": [3.09], "C15–Al(s)": [2.08], "C32–Ni(s)": [2.04], "O33–Al(s)": [1.87], "C34–Al(s)": [2.32]}, "own_bonds_Å": {"Al1–C2": 1.96, "C2–C5": 1.54, "C5–C7": 1.53, "C5–C11": 1.53, "C15–C18": 1.53, "C18–C20": 1.53, "C18–C24": 1.53, "C28–C32": 1.52, "Al1–O33": 1.81, "C32–O33": 1.5, "C32–C34": 1.5, "C34–C36": 1.4, "C36–C37": 1.49, "Al1–O41": 1.78, "C36–O41": 1.32}, "bader_charge_e": -1.29, "bader_charges_e": {"Al1": 2.31, "C2": -0.69, "C5": 0.08, "C7": 0.03, "C11": 0.01, "C15": -0.64, "C18": 0.09, "C20": 0.01, "C24": 0.01, "C28": 0.03, "C32": 0.2, "O33": -1.46, "C34": -0.34, "C36": 0.64, "C37": 0.01, "O41": -1.34}, "work_function_eV": {"clean": 4.87, "with_it": 4.18}, "d_band_centre_of_the_bonded_atoms_when_clean_eV": -1.54, "largest_move_of_a_slab_atom_Å": 0.23, "wavenumbers_cm-1": "55i 29 45 46 56 76 81 85 87 100 111 126 132 138 162 170 182 201 220 245 249 252 264 264 294 301 338 342 360 369 376 382 401 428 439 503 520 544 568 629 646 663 711 725 745 778 804 810 854 883 894 898 935 936 941 941 948 972 993 996 1005 1010 1039 1055 1087 1125 1141 1159 1164 1167 1183 1188 1277 1302 1310 1315 1337 1340 1342 1346 1358 1364 1367 1389 1397 1407 1409 1414 1420 1422 1429 1430 1435 1437 1445 1447 1452 1485 2790 2852 2855 2873 2875 2890 2891 2898 2908 2913 2924 2940 2960 2967 2970 2972 2985 2986 2988 2989 2992 2992 3011 3023 3037", "structure_Å": "Al1 0.00 0.00 2.86; C2 1.04 0.87 4.27; H3 1.28 0.09 5.03; H4 0.36 1.57 4.78; C5 2.34 1.60 3.86; H6 2.16 2.14 2.91; C7 2.76 2.64 4.90; H8 1.96 3.39 5.05; H9 3.67 3.16 4.59; H10 2.95 2.15 5.88; C11 3.47 0.59 3.62; H12 3.71 0.06 4.55; H13 3.20 -0.16 2.86; H14 4.39 1.09 3.27; C15 -1.37 2.17 2.26; H16 -1.78 1.14 2.30; H17 -0.25 2.17 2.29; C18 -1.93 3.01 3.41; H19 -1.62 2.53 4.37; C20 -1.37 4.43 3.40; H21 -0.26 4.43 3.44; H22 -1.65 4.95 2.47; H23 -1.74 5.01 4.25; C24 -3.46 3.01 3.40; H25 -3.87 3.58 4.25; H26 -3.87 1.99 3.44; H27 -3.84 3.48 2.47; C28 1.47 -3.32 2.87; H29 1.35 -4.41 2.92; H30 1.25 -2.91 3.88; H31 2.52 -3.10 2.62; C32 0.52 -2.72 1.84; O33 0.79 -1.25 1.81; C34 -0.91 -2.97 2.21; H35 -1.19 -4.03 2.21; C36 -1.74 -2.15 2.98; C37 -3.10 -2.60 3.40; H38 -3.24 -2.41 4.47; H39 -3.28 -3.66 3.18; H40 -3.86 -2.01 2.86; O41 -1.45 -0.91 3.34; Al(s) 0.83 -0.82 0.00; Al(s) -1.60 2.50 0.22; Ni(s) 0.83 -3.40 -0.07; Al(s) -1.63 -2.54 0.05"}}, "notes": ["Whatever has over nine atoms other than H is in a wider cell than the rest. Each energy is taken against its own cell's clean slab.", "In RPBE the reactant lies above the free molecule at this structure, so that method's rates here mean little.", "No barrier was sought between the gas and its adsorbed state."], "run_times": ["a search for a fragment's poses with the learned potential PET-MAD (153 atoms): 1,242 s on 16 vCPUs (AMD EPYC).", "a search for a step's saddles with the learned potential PET-MAD (153 atoms): 2,280 s on 16 vCPUs (Intel Xeon).", "rev-vdW-DF2 search for a saddle and its ends in our DFT code, with the learned potential PET-MAD choosing the steps (153 atoms): 2,001 s on 16 vCPUs (Intel Xeon).", "rev-vdW-DF2 relaxation of a slab in our DFT code (112 atoms): 39 s on 16 vCPUs (AMD EPYC).", "rev-vdW-DF2 single point on a slab in our DFT code, with a search for lower electronic states, 3 runs (112 to 153 atoms): 33 to 778 s each on 16 vCPUs (AMD EPYC, Intel Xeon).", "r²SCAN+rVV10 single point on a slab in our DFT code, with a search for lower electronic states, 2 runs (112 to 153 atoms): 213 to 317 s each on 16 vCPUs (AMD EPYC).", "optB88-vdW single point on a slab in our DFT code, with a search for lower electronic states, 2 runs (112 to 153 atoms): 73 to 157 s each on 16 vCPUs (AMD EPYC, Intel Xeon).", "RPBE single point on a slab in our DFT code, with a search for lower electronic states, 2 runs (112 to 153 atoms): 48 to 95 s each on 16 vCPUs (AMD EPYC).", "searches for saddles and their ends with a learned potential, and not DFT (153 atoms): 35 s on one shared H100.", "rev-vdW-DF2 force constants of an adsorbate by finite differences in our DFT code, 7 runs (153 atoms): 903 to 3,306 s each on 16 vCPUs (AMD EPYC, Intel Xeon)."]}